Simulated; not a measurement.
{"material": "P-3m1 PtSe₂(0001) on P4mm PbTiO₃(100)", "family": "metals on semiconductors and insulators", "design": {"substrate": "PbTiO3", "film": "PtSe2", "fit": 1}, "method": "One abrupt interface between two stoichiometric slabs in vacuum, at 0 K, with the film strained to the substrate. Indices are on the axes of each space group's standard setting. Each crystal was relaxed beforehand in r²SCAN+rVV10 in VASP. The learned potential PET-MAD ranked its faces and endings, and with D3 chose the arrangement, and but for magnetic metals and some other magnets set the film's thinning and inner displacements and each slab's far face, which DFT holds as they are. r²SCAN+rVV10 in our DFT code (PAW, 480 eV, dipole correction) relaxed up to 6 Å on each side of the interface, and the same atoms of each slab alone, for up to three pairs of endings. The values are those of the pair with the highest work of separation less the cost of its two cuts, which is the potential's less what the bare slabs gain in DFT. Band edges are those of the unstrained bulk crystals in HSE06, plus any spin–orbit shift from r²SCAN in VASP, lined up by the atoms' potentials in each slab's middle, and followed to the interface along any field there.", "check_against_measurements": {"summary": "The barriers were compared with published measurements on 249 pairs, whatever face was measured and with a pair's two barriers related by its measured gap, and were 0.45 eV off for electrons and 0.53 for holes (root mean square), with the largest misses on wide gaps. Their differences between two substrates under one metal beat predicting none, though for electrons only narrowly without the gaps of over 5 eV, but those between two metals on one substrate didn't: they were 0.44 eV off against 0.38, though 70% of those measured at 0.2 eV or more had the right sign. The works were compared with those of 62 pairs, mostly from liquid drops on ceramics or glass and then raised by 28% (the median by which the solid metals' calculated surface energies exceed their liquids' measured surface tensions), and were 0.76 J/m² too high on average, most of all on nitrides, SiC and diamond, and their differences were worse than predicting none (1.04 against 0.54 J/m²). The dipole is unchecked. Where two metals' barriers were calculated to differ by 0.65 eV or more, the measured difference was typically a third of that, so a ranking of metals is the calculation's, and may not hold in real contacts. The 25 electron barriers that were calculated at 0.6 eV or less, with 1.5 eV or more for holes, were 0.5 eV too low on average. About a fifth of the library was added after this comparison: most of its magnets, ordered alloys and semimetals, every crystal of over 24 atoms, and those with Pr, Nd or a noble gas. Eleven electron barriers with those metals, seven of them Cr's, were then 0.77 eV off, or 0.43 without Cr on BN, which was 2.2 eV too low. Three more were stopped unfinished.", "properties": {"electron barrier": {"bar": "missed, with an error in a change of substrate of 0.63 eV, against a bar of 0.40 and 1.31 for predicting no change", "least_change_taken_as_resolved": "0.65 eV"}, "hole barrier": {"bar": "missed, with an error in a change of substrate of 0.80 eV, against a bar of 0.40 and 1.71 for predicting no change", "least_change_taken_as_resolved": "0.8 eV"}}, "failed": {"a barrier's change between two metals on one substrate": "an error of 0.44 eV, against a bar of 0.40 and 0.38 for predicting no change", "work of separation": "an error in a change of 1.04 J/m², against a bar of 0.45 and 0.54 for predicting no change"}}, "known_limit": "Against measurements of liquid metals on crystals with a gap, this method's works of separation did worse than predicting no change. They are those of ideal, clean faces, and can be many times the measured ones, above all on diamond, SiC and nitrides.", "warnings": ["Nothing tests how far the two crystals would react in time, or whether this interface could be grown. Other faces, endings or oxygen contents can give very different values."], "caution": "Some of these results are doubtful; see the notes after them.", "substrate": {"formula": "PbTiO3", "space_group": "P4mm", "lattice_lengths_A": [3.895, 3.895, 4.133], "face": "(100)", "cells_in_the_ending": 1, "outer_planes_before_relaxing": "TiO₂, PbO at 1.9 Å", "on_the_relaxed_bare_face": "each element's outermost atom lies at a depth of 0.0 Å for O, 0.2 Å for Ti and 1.8 Å for Pb", "hse06_gap_eV": 2.86, "r2scan_rvv10_gap_without_spin_orbit_coupling_eV": 2.0, "spin_orbit_coupling_included": true, "bare_ionisation_energy_eV": 6.13, "bare_electron_affinity_eV": 3.27}, "film": {"formula": "PtSe2", "space_group": "P-3m1", "lattice_lengths_A": [3.73, 3.73, 5.346], "face": "(0001)", "cells_in_the_ending": 1, "outer_planes_before_relaxing": "Se, Pt at 1.3 Å, Se at 2.6 Å", "on_the_relaxed_bare_face": "each element's outermost atom lies at a depth of 0.0 Å for Se and 1.3 Å for Pt", "note": "The lattice lengths are the unstrained crystal's, and the bare levels the strained film's.", "bare_work_function_eV": 4.93}, "fit": "4 cells of PtSe₂(0001) on 3 of PbTiO₃(100), with [11-20] along [010], in 48.3 Å² and 111 atoms; the film is strained by +4.4% and −4.0% in the plane and +0.3% along its normal", "values": {"electron_barrier_eV": 1.79, "hole_barrier_eV": 1.07, "work_of_separation_J_per_m2": 0.41, "shortest_distance_across_A": 2.96, "interface_dipole_eV": -0.13}, "standard_errors": {"electron_barrier_eV": 0.09, "hole_barrier_eV": 0.09, "interface_dipole_eV": 0.09}, "definitions": {"electron_barrier_eV": "The substrate's conduction edge less the Fermi level.", "hole_barrier_eV": "The Fermi level less the substrate's valence edge.", "work_of_separation_J_per_m2": "The energy to part the interface into two relaxed slabs, with the film still strained.", "shortest_distance_across_A": "The shortest distance between an atom of the substrate and one of the film.", "interface_dipole_eV": "How far joining raises the film's levels against the substrate's, from where a common vacuum level puts them.", "standard_errors": "Rough allowances for tied endings, a field in a slab, charge in r²SCAN's bands or a semimetal's gap on the k-mesh. They aren't statistical, and leave out the method's own error."}, "search": ["the learned potential PET-MAD, with D3's dispersion, relaxed 32 placings of 2 pairs of endings, and has a work of separation of 0.49 J/m² for this one", "PbTiO₃ ends, before relaxing and in one cell of its face, in TiO₂, PbO at 1.9 Å", "PtSe₂ ends, before relaxing and in one cell of its face, in Se, Pt at 1.3 Å, Se at 2.6 Å"], "other_endings": ["in the same DFT with PbTiO₃ ending in PbO, TiO₂ at 1.9 Å, which ranks 0.08 J/m² behind: electron barrier 2.43 eV, hole barrier 0.43 eV, dipole +0.23 eV and work of separation 0.34 J/m², with a bare ionisation energy of 5.13 eV for PbTiO₃ and Se–O nearest across (its joined cell's furthest atom, of Se, moved 0.30 Å; less sure, for charge in r²SCAN's own bands)"], "bonding": "shortest distance across 2.96 Å (Se–O, the film's atom first); contacts within 1.17 times their covalent radii and 0.7 Å of both atoms' shortest: Se–Ti 6.2 per nm² at 3.01–3.24 Å", "structure": {"cell_A": [[3.895, 0.0, 0.0], [0.0, 12.399, 0.0], [0.0, 0.0, 48.0]], "symbols": "Pb O Ti O O Pb O Ti O O Pb O Ti O O Pb O Ti O O Pb O Ti O O Pb O Ti O O Pb O Ti O O Pb O Ti O O Pb O Ti O O Pb O Ti O O Pb O Ti O O Pb O Ti O O Pb O Ti O O Pb O Ti O O Pb O Ti O O Se Pt Se Se Pt Se Se Pt Se Se Pt Se Se Pt Se Se Pt Se Se Pt Se Se Pt Se Se Pt Se Se Pt Se Se Pt Se Se Pt Se", "substrate_atoms": 75, "positions_from_the_learned_potential_A": [[0.01, 12.23, 7.31], [1.95, 2.58, 7.3], [1.95, 2.21, 9.15], [1.94, 0.44, 9.16], [3.89, 2.58, 9.18], [0.01, 12.38, 11.17], [1.94, 2.56, 11.15], [1.95, 2.23, 13.08], [1.95, 0.44, 13.08], [0.0, 2.54, 13.08], [0.0, 0.02, 15.03], [1.95, 2.54, 15.03], [1.95, 2.23, 16.98], [1.95, 0.44, 16.98], [0.0, 2.54, 16.98], [0.0, 0.02, 18.93], [1.95, 2.54, 18.93], [1.96, 2.19, 20.82], [1.95, 0.44, 20.84], [0.02, 2.55, 20.83], [3.88, 0.08, 22.97], [2.0, 2.53, 22.74], [1.97, 2.28, 24.58], [1.97, 0.5, 24.65], [0.08, 2.5, 24.61], [0.01, 3.96, 7.31], [1.95, 6.71, 7.3], [1.95, 6.35, 9.15], [1.94, 4.57, 9.16], [3.89, 6.71, 9.18], [0.01, 4.12, 11.17], [1.94, 6.69, 11.15], [1.95, 6.36, 13.08], [1.95, 4.58, 13.08], [0.0, 6.68, 13.08], [0.0, 4.15, 15.03], [1.95, 6.68, 15.03], [1.95, 6.36, 16.98], [1.95, 4.58, 16.98], [0.0, 6.68, 16.98], [0.0, 4.15, 18.93], [1.95, 6.68, 18.93], [1.95, 6.41, 20.88], [1.95, 4.63, 20.87], [3.88, 6.69, 20.88], [0.03, 4.19, 22.79], [1.91, 6.62, 22.89], [1.96, 6.23, 24.71], [1.98, 4.48, 24.68], [3.84, 6.58, 24.86], [0.01, 8.09, 7.31], [1.95, 10.85, 7.3], [1.95, 10.48, 9.15], [1.94, 8.7, 9.16], [3.89, 10.84, 9.18], [0.01, 8.25, 11.17], [1.94, 10.82, 11.15], [1.95, 10.5, 13.08], [1.95, 8.71, 13.08], [0.0, 10.81, 13.08], [0.0, 8.28, 15.03], [1.95, 10.81, 15.03], [1.95, 10.5, 16.98], [1.95, 8.71, 16.98], [0.0, 10.81, 16.98], [0.0, 8.28, 18.93], [1.95, 10.81, 18.93], [1.94, 10.47, 20.87], [1.94, 8.71, 20.88], [3.89, 10.8, 20.85], [3.89, 8.33, 23.11], [1.92, 10.79, 22.83], [1.92, 10.56, 24.69], [1.89, 8.8, 24.77], [3.85, 10.82, 24.8], [1.4, 10.25, 40.7], [3.35, 11.23, 39.39], [3.35, 9.11, 38.1], [1.4, 10.02, 35.41], [3.35, 11.01, 34.1], [3.35, 8.89, 32.79], [1.41, 9.8, 30.18], [3.35, 10.74, 28.87], [3.38, 8.63, 27.59], [3.35, 7.15, 40.7], [1.4, 8.13, 39.39], [1.4, 6.01, 38.1], [3.35, 6.92, 35.41], [1.4, 7.91, 34.1], [1.4, 5.79, 32.79], [3.37, 6.65, 30.15], [1.43, 7.68, 28.89], [1.43, 5.63, 27.52], [1.4, 4.05, 40.7], [3.35, 5.03, 39.39], [3.35, 2.91, 38.1], [1.4, 3.82, 35.41], [3.35, 4.81, 34.1], [3.35, 2.69, 32.79], [1.38, 3.57, 30.02], [3.33, 4.58, 28.75], [3.23, 2.45, 27.45], [3.35, 0.95, 40.7], [1.4, 1.93, 39.39], [1.4, 12.21, 38.1], [3.35, 0.72, 35.41], [1.4, 1.71, 34.1], [1.4, 11.99, 32.79], [3.29, 0.52, 30.07], [1.35, 1.45, 28.73], [1.42, 11.63, 27.53]], "relaxed_positions_A": [[0.01, 12.23, 7.31], [1.95, 2.58, 7.3], [1.95, 2.21, 9.15], [1.94, 0.44, 9.16], [3.89, 2.58, 9.18], [0.01, 12.38, 11.17], [1.94, 2.56, 11.15], [1.95, 2.23, 13.08], [1.95, 0.44, 13.08], [0.0, 2.54, 13.08], [0.0, 0.02, 15.03], [1.95, 2.54, 15.03], [1.95, 2.23, 16.98], [1.95, 0.44, 16.98], [0.0, 2.54, 16.98], [0.0, 0.02, 18.93], [1.95, 2.54, 18.93], [1.95, 2.2, 20.82], [1.95, 0.44, 20.85], [0.01, 2.55, 20.85], [3.88, 0.1, 22.97], [1.99, 2.53, 22.76], [1.95, 2.29, 24.58], [1.97, 0.51, 24.68], [0.07, 2.52, 24.65], [0.01, 3.96, 7.31], [1.95, 6.71, 7.3], [1.95, 6.35, 9.15], [1.94, 4.57, 9.16], [3.89, 6.71, 9.18], [0.01, 4.12, 11.17], [1.94, 6.69, 11.15], [1.95, 6.36, 13.08], [1.95, 4.58, 13.08], [0.0, 6.68, 13.08], [0.0, 4.15, 15.03], [1.95, 6.68, 15.03], [1.95, 6.36, 16.98], [1.95, 4.58, 16.98], [0.0, 6.68, 16.98], [0.0, 4.15, 18.93], [1.95, 6.68, 18.93], [1.95, 6.41, 20.86], [1.95, 4.62, 20.88], [3.89, 6.68, 20.89], [0.02, 4.21, 22.8], [1.92, 6.64, 22.88], [1.96, 6.27, 24.69], [1.98, 4.51, 24.69], [3.85, 6.61, 24.87], [0.01, 8.09, 7.31], [1.95, 10.85, 7.3], [1.95, 10.48, 9.15], [1.94, 8.7, 9.16], [3.89, 10.84, 9.18], [0.01, 8.25, 11.17], [1.94, 10.82, 11.15], [1.95, 10.5, 13.08], [1.95, 8.71, 13.08], [0.0, 10.81, 13.08], [0.0, 8.28, 15.03], [1.95, 10.81, 15.03], [1.95, 10.5, 16.98], [1.95, 8.71, 16.98], [0.0, 10.81, 16.98], [0.0, 8.28, 18.93], [1.95, 10.81, 18.93], [1.94, 10.48, 20.86], [1.94, 8.71, 20.88], [3.89, 10.8, 20.86], [3.89, 8.35, 23.1], [1.93, 10.79, 22.84], [1.92, 10.57, 24.67], [1.9, 8.8, 24.77], [3.86, 10.83, 24.81], [1.4, 10.28, 40.79], [3.34, 11.26, 39.48], [3.34, 9.14, 38.19], [1.4, 10.05, 35.5], [3.34, 11.03, 34.19], [3.34, 8.92, 32.89], [1.41, 9.79, 30.24], [3.35, 10.75, 28.93], [3.37, 8.65, 27.63], [3.34, 7.18, 40.79], [1.4, 8.16, 39.48], [1.4, 6.04, 38.19], [3.34, 6.95, 35.5], [1.39, 7.93, 34.19], [1.39, 5.82, 32.89], [3.36, 6.67, 30.21], [1.41, 7.68, 28.94], [1.42, 5.61, 27.58], [1.4, 4.08, 40.79], [3.34, 5.06, 39.48], [3.34, 2.94, 38.19], [1.4, 3.85, 35.5], [3.34, 4.84, 34.19], [3.34, 2.72, 32.89], [1.39, 3.58, 30.12], [3.33, 4.58, 28.84], [3.27, 2.45, 27.53], [3.34, 0.98, 40.79], [1.4, 1.96, 39.48], [1.4, 12.24, 38.19], [3.34, 0.75, 35.5], [1.39, 1.74, 34.19], [1.39, 12.02, 32.89], [3.31, 0.51, 30.16], [1.37, 1.46, 28.84], [1.41, 11.68, 27.6]], "largest_force_eV_per_A": 0.067}, "notes_on_the_results": {"warnings": ["PtSe₂ has few states at its Fermi level, which its faces, strain or doping can therefore move, and it's calculated without spin–orbit coupling. On this k-mesh its slab shows a gap of 0.17 eV, within which that level is unsure, and the standard errors allow half of it.", "The calculated cell of PtSe₂ differs in shape from its measured one by over 5%, so the fit and the strains may not be the real crystal's."]}, "run_times": ["structure search with the learned potential PET-MAD and D3 (111 atoms): 339 s on 16 vCPUs (AMD EPYC).", "r²SCAN+rVV10 potentials and edges of a bulk crystal in our DFT code (5 atoms): 4 s on 16 vCPUs (AMD EPYC).", "HSE06 band edges of a bulk crystal in our DFT code (5 atoms): 10 s on 16 vCPUs (AMD EPYC).", "r²SCAN+rVV10 relaxation of a slab in our DFT code, 5 runs (36 to 111 atoms): 27 to 1,103 s each on 16 vCPUs (AMD EPYC, Intel Xeon).", "r²SCAN+rVV10 single point of a slab in our DFT code, 4 runs (75 to 111 atoms): 71 to 710 s each on 60 vCPUs (AMD EPYC, Intel Xeon).", "r²SCAN+rVV10 single point of a slab in our DFT code (36 atoms): 206 s on 16 vCPUs (Intel Xeon)."]}